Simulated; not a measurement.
{"material": "RhGa on AlGaAs₂(001)", "family": "metallic compounds on III–V and II–VI semiconductors", "design": {"semiconductor": "AlGaAs2", "face": "(001)", "contact": "RhGa"}, "name": "RhGa on AlGaAs₂(001)", "semiconductor": "AlGaAs2", "semiconductor_face": "(001)", "contact": "RhGa", "contact_structure": "relaxed from COD 1540930", "contact_space_group": "Pm-3m", "spin": "none, so any magnetic order is left out", "terminating_element": null, "segregated_element": null, "method": "Periodic cells of alternating semiconductor and contact, each with two interfaces and its own orientation of the contact, which takes the strain. The learned potential PET-MAD chose each cell's endings and arrangement. Our DFT code then relaxed all but the semiconductor's middle in r²SCAN (PAW, 480 eV). A barrier joins r²SCAN's Fermi level to the bulk's HSE06 band edges through the electrostatic potential in that middle, with spin–orbit coupling in the valence edge. It and the interface energy are means of the cell's two interfaces. The interface energy is against the bulk semiconductor and the strained contact, whose strain energy is the learned potential's, at the chemical potentials given, and against the pure element for any added atoms. A relaxation has settled once its forces are under 0.12 eV/Å and the next step promises under 0.03 eV, or once they are under 0.35 eV/Å and two steps have gained under 0.03 eV.", "check_against_measurements": {"summary": "This method failed its comparison with measurements on such contacts. Against 47 published barriers of cleanly laid contacts on III–V crystals, nearly all pure metals and two on an antimony-covered face, it was 0.30 eV off (root mean square), and 0.19 eV too low on average. The difference between two contacts on one crystal was 0.22 eV off, which is worse than the 0.17 eV of predicting none, though the difference between two semiconductors under one metal did beat that. These compounds, the ordered alloys and interface energies are unchecked. So these values are this method's, and aren't known to be a real contact's.", "properties": {}}, "notes": ["arsenic's chemical potential is against its layers as r²SCAN relaxed them, which lie much further apart than in grey arsenic", "every interface is clean and at 0 K; the search lets the outer 3 to 4 Å of each crystal mix, which for a reactive metal can take up most or all of the contact, as that may be only 11 Å thick", "the search is short and can miss the lowest arrangement, and the barriers have no image lowering or band bending", "the k-mesh is shifted to leave out the zone's centre, so states at a band's very edge aren't sampled; a negative barrier means that the Fermi level lies in the band, and its size is rough", "VASP supplied the band edges' small steps from the k-mesh to the true extrema, and the spin–orbit shift", "AlGaAs₂ is an ordered crystal, which stands for the alloy with equal parts", "a parent compound's calculated gap is 0.2 to 0.4 eV too narrow, so this crystal's is probably narrower than the real alloy's"], "electron_barrier_eV": 0.87, "hole_barrier_eV": 0.87, "hse06_band_gap_eV": 1.74, "interface_energy_J_per_m2": 0.87, "values_are": "means over the cells", "cells_without_a_result": 0, "barrier_standard_error_eV": 0.07, "barrier_standard_error_is": "from the 0.14 eV by which such a contact's cells usually scatter", "chemical_potentials_against_the_elements_eV": {"Al": -0.71, "Ga": -0.73, "As": -0.35, "Rh": -0.73}, "cells": [{"contact_face": "(100)", "contact_strains_percent": [-0.4, -0.4], "area_angstrom2": 80.6, "formula": "Al24As40Ga56Rh36", "electron_barrier_eV": 0.8, "hole_barrier_eV": 0.94, "interface_energy_J_per_m2": 1.02, "rough_electron_barriers_at_the_semiconductors_upper_and_lower_faces_from_the_field_in_its_middle_eV": [0.62, 0.98], "k_mesh": [4, 4, 1], "largest_force_eV_per_angstrom": 0.056, "relaxation_settled": true, "thickest_mixed_layer_angstrom": 0.0, "contact_atoms": 72, "contact_atoms_over_3.6_angstrom_from_the_semiconductors": 36, "structure_from_the_learned_potential": {"lattice_angstrom": [[4.015, 8.029, 0.0], [-8.029, 4.015, 0.0], [-1.421, -2.082, 36.227]], "species": ["Ga", "Ga", "Ga", "Ga", "Ga", "Ga", "Ga", "Ga", "Ga", "Rh", "Rh", "Rh", "Rh", "Rh", "Rh", "Rh", "Rh", "Rh", "Al", "Ga", "Al", "Al", "Ga", "Ga", "Ga", "Al", "Al", "As", "As", "As", "As", "As", "Ga", "Ga", "Ga", "Ga", "Ga", "As", "As", "As", "As", "As", "Al", "Al", "Al", "Al", "Al", "As", "As", "As", "As", "As", "Ga", "Ga", "Ga", "Ga", "Ga", "As", "As", "As", "As", "As", "Al", "Al", "Al", "Al", "Al", "As", "As", "As", "As", "As", "Ga", "Ga", "Ga", "Ga", "Ga", "As", "As", "As", "As", "As", "Al", "Al", "Al", "Al", "Al", "As", "As", "As", "As", "As", "Ga", "Ga", "Ga", "Ga", "Ga", "As", "As", "As", "As", "As", "Ga", "Ga", "Al", "Al", "Al", "Ga", "Al", "Ga", "Ga", "Rh", "Rh", "Rh", "Rh", "Rh", "Rh", "Rh", "Rh", "Rh", "Ga", "Ga", "Ga", "Ga", "Ga", "Ga", "Ga", "Ga", "Ga", "Rh", "Rh", "Rh", "Rh", "Rh", "Rh", "Rh", "Rh", "Rh", "Ga", "Ga", "Ga", "Ga", "Ga", "Ga", "Ga", "Ga", "Ga", "Rh", "Rh", "Rh", "Rh", "Rh", "Rh", "Rh", "Rh", "Rh"], "cartesian_positions_angstrom": [[-5.938, 7.468, -13.647], [-4.581, 3.445, -13.628], [0.745, 7.471, -13.62], [-1.934, 8.852, -13.633], [-4.608, 10.172, -13.618], [-7.326, 4.837, -13.619], [-3.255, 6.138, -13.604], [-0.621, 4.836, -13.603], [-1.936, 2.145, -13.564], [-5.291, 5.453, -12.165], [-2.622, 10.866, -12.112], [1.425, 5.432, -12.127], [-3.908, 8.163, -12.094], [0.063, 9.455, -12.118], [0.07, 2.849, -12.084], [-1.269, 6.886, -12.058], [2.719, 8.182, -11.962], [-2.577, 4.118, -11.925], [-7.285, 4.881, -10.654], [-4.646, 3.458, -10.655], [-4.655, 10.14, -10.656], [-0.596, 4.883, -10.622], [-5.856, 7.368, -10.583], [0.78, 7.37, -10.566], [-3.155, 6.182, -10.536], [-1.998, 9.045, -10.484], [-1.947, 2.1, -10.352], [-3.928, 2.098, -8.643], [-0.102, 1.888, -8.566], [-0.001, 6.041, -8.527], [-4.401, 6.167, -8.502], [-3.67, 9.924, -8.489], [0.114, 3.982, -7.132], [-4.051, 4.072, -7.13], [-0.089, 8.071, -7.106], [-3.998, 11.972, -7.107], [-4.014, 8.034, -7.046], [-6.024, 4.015, -5.652], [2.029, 4.012, -5.625], [1.982, 8.007, -5.714], [-1.977, 4.035, -5.74], [-2.025, 8.037, -5.631], [-2.007, 10.037, -4.256], [-6.022, 6.022, -4.256], [2.007, 6.022, -4.256], [-2.007, 2.007, -4.256], [-2.007, 6.022, -4.256], [0.0, 10.037, -2.844], [-4.015, 6.022, -2.844], [-4.015, 10.037, -2.844], [0.0, 2.007, -2.844], [0.0, 6.022, -2.844], [-4.015, 4.015, -1.422], [-4.015, 8.029, -1.422], [0.0, 0.0, -1.422], [0.0, 4.015, -1.422], [0.0, 8.029, -1.422], [-6.022, 4.015, 0.0], [2.007, 4.015, 0.0], [2.007, 8.029, 0.0], [-2.007, 4.015, 0.0], [-2.007, 8.029, 0.0], [-2.007, 10.037, 1.411], [-6.022, 6.022, 1.411], [2.007, 6.022, 1.411], [-2.007, 2.007, 1.411], [-2.007, 6.022, 1.411], [0.0, 10.037, 2.822], [-4.015, 6.022, 2.822], [-4.015, 10.037, 2.822], [0.0, 2.007, 2.822], [0.0, 6.022, 2.822], [-4.015, 4.015, 4.245], [-4.015, 8.029, 4.245], [0.0, 0.0, 4.245], [0.0, 4.015, 4.245], [0.0, 8.029, 4.245], [-6.007, 3.985, 5.679], [2.015, 4.025, 5.685], [1.986, 8.031, 5.677], [-2.02, 3.981, 5.657], [-1.992, 8.062, 5.69], [-1.966, 6.007, 6.999], [-6.004, 6.002, 7.044], [-2.118, 1.994, 7.097], [2.027, 6.041, 7.097], [-1.968, 10.05, 7.162], [-0.05, 1.981, 8.369], [-3.947, 6.048, 8.411], [-0.011, 5.953, 8.47], [-4.004, 10.119, 8.551], [-0.012, 10.028, 8.729], [-0.004, 3.901, 9.825], [-3.982, 8.053, 9.829], [-0.07, 0.136, 9.954], [-3.853, 4.18, 9.998], [-0.082, 7.836, 10.029], [-5.99, 7.484, 11.137], [-6.035, 4.929, 11.317], [2.018, 7.536, 11.391], [-1.784, 4.095, 11.445], [-2.182, 7.987, 11.447], [0.762, 8.131, 13.475], [3.268, 6.713, 13.49], [-1.976, 2.729, 13.493], [-0.778, 5.354, 13.513], [-2.032, 9.393, 13.492], [-3.256, 6.793, 13.51], [1.998, 4.033, 13.551], [-4.762, 4.138, 13.509], [-7.336, 5.378, 13.579], [-4.018, 2.085, 14.781], [1.288, 6.045, 14.949], [-4.03, 8.753, 14.966], [-0.013, 3.396, 14.968], [-2.709, 11.386, 15.0], [-1.291, 7.414, 15.032], [-2.706, 4.758, 15.034], [-1.325, 0.742, 15.071], [-5.341, 6.096, 15.068], [-2.034, 2.74, 16.522], [-1.999, 9.413, 16.515], [0.677, 8.101, 16.527], [-0.684, 5.388, 16.544], [1.993, 4.081, 16.546], [3.311, 6.734, 16.546], [-4.708, 4.04, 16.536], [-3.33, 6.77, 16.56], [0.683, 1.389, 16.569], [-1.352, 0.727, 18.079], [-6.7, 3.385, 18.056], [-4.025, 2.06, 18.024], [1.322, 6.074, 18.066], [-4.027, 8.759, 18.053], [-1.335, 7.419, 18.065], [-0.011, 3.396, 18.054], [-5.354, 6.076, 18.08], [-2.694, 4.732, 18.074], [-2.024, 2.733, 19.573], [0.663, 1.386, 19.572], [-4.692, 4.058, 19.575], [0.663, 8.089, 19.58], [3.327, 6.749, 19.576], [-2.007, 9.419, 19.567], [-0.679, 5.401, 19.572], [1.996, 4.072, 19.576], [-3.35, 6.752, 19.573], [-1.358, 0.728, 21.074], [-6.695, 3.388, 21.056], [-4.019, 2.059, 21.117], [1.317, 6.077, 21.116], [-4.03, 8.763, 21.069], [-1.34, 7.414, 21.053], [-0.01, 3.392, 21.069], [-5.359, 6.073, 21.074], [-2.691, 4.739, 21.085]]}, "structure_relaxed_in_r2scan": {"lattice_angstrom": [[4.015, 8.029, 0.0], [-8.029, 4.015, 0.0], [-1.411, -2.085, 36.174]], "species": ["Ga", "Ga", "Ga", "Ga", "Ga", "Ga", "Ga", "Ga", "Ga", "Rh", "Rh", "Rh", "Rh", "Rh", "Rh", "Rh", "Rh", "Rh", "Al", "Ga", "Al", "Al", "Ga", "Ga", "Ga", "Al", "Al", "As", "As", "As", "As", "As", "Ga", "Ga", "Ga", "Ga", "Ga", "As", "As", "As", "As", "As", "Al", "Al", "Al", "Al", "Al", "As", "As", "As", "As", "As", "Ga", "Ga", "Ga", "Ga", "Ga", "As", "As", "As", "As", "As", "Al", "Al", "Al", "Al", "Al", "As", "As", "As", "As", "As", "Ga", "Ga", "Ga", "Ga", "Ga", "As", "As", "As", "As", "As", "Al", "Al", "Al", "Al", "Al", "As", "As", "As", "As", "As", "Ga", "Ga", "Ga", "Ga", "Ga", "As", "As", "As", "As", "As", "Ga", "Ga", "Al", "Al", "Al", "Ga", "Al", "Ga", "Ga", "Rh", "Rh", "Rh", "Rh", "Rh", "Rh", "Rh", "Rh", "Rh", "Ga", "Ga", "Ga", "Ga", "Ga", "Ga", "Ga", "Ga", "Ga", "Rh", "Rh", "Rh", "Rh", "Rh", "Rh", "Rh", "Rh", "Rh", "Ga", "Ga", "Ga", "Ga", "Ga", "Ga", "Ga", "Ga", "Ga", "Rh", "Rh", "Rh", "Rh", "Rh", "Rh", "Rh", "Rh", "Rh"], "cartesian_positions_angstrom": [[-5.942, 7.465, -13.629], [-4.594, 3.444, -13.617], [0.743, 7.472, -13.608], [-1.942, 8.851, -13.609], [-4.616, 10.174, -13.595], [-7.318, 4.836, -13.595], [-3.26, 6.135, -13.578], [-0.625, 4.835, -13.578], [-1.938, 2.144, -13.534], [-5.279, 5.442, -12.146], [-2.631, 10.87, -12.098], [1.428, 5.43, -12.127], [-3.915, 8.159, -12.07], [0.052, 9.451, -12.137], [0.083, 2.851, -12.068], [-1.275, 6.882, -12.052], [2.722, 8.185, -11.952], [-2.583, 4.105, -11.912], [-7.284, 4.884, -10.643], [-4.646, 3.434, -10.648], [-4.664, 10.145, -10.652], [-0.597, 4.88, -10.637], [-5.862, 7.385, -10.608], [0.767, 7.396, -10.584], [-3.156, 6.176, -10.539], [-1.996, 9.035, -10.484], [-1.96, 2.096, -10.325], [-3.916, 2.105, -8.618], [-0.113, 1.889, -8.553], [-0.007, 6.045, -8.526], [-4.4, 6.16, -8.502], [-3.668, 9.932, -8.49], [0.122, 3.974, -7.134], [-4.034, 4.076, -7.118], [-0.097, 8.079, -7.108], [-3.999, 11.976, -7.096], [-4.011, 8.033, -7.051], [-6.019, 4.018, -5.652], [2.034, 4.011, -5.628], [1.972, 8.007, -5.707], [-1.964, 4.035, -5.727], [-2.028, 8.037, -5.629], [-2.007, 10.037, -4.256], [-6.022, 6.022, -4.256], [2.007, 6.022, -4.256], [-2.007, 2.007, -4.256], [-2.007, 6.022, -4.256], [0.0, 10.037, -2.844], [-4.015, 6.022, -2.844], [-4.015, 10.037, -2.844], [0.0, 2.007, -2.844], [0.0, 6.022, -2.844], [-4.015, 4.015, -1.422], [-4.015, 8.029, -1.422], [0.0, 0.0, -1.422], [0.0, 4.015, -1.422], [0.0, 8.029, -1.422], [-6.022, 4.015, 0.0], [2.007, 4.015, 0.0], [2.007, 8.029, 0.0], [-2.007, 4.015, 0.0], [-2.007, 8.029, 0.0], [-2.007, 10.037, 1.411], [-6.022, 6.022, 1.411], [2.007, 6.022, 1.411], [-2.007, 2.007, 1.411], [-2.007, 6.022, 1.411], [0.0, 10.037, 2.822], [-4.015, 6.022, 2.822], [-4.015, 10.037, 2.822], [0.0, 2.007, 2.822], [0.0, 6.022, 2.822], [-4.015, 4.015, 4.245], [-4.015, 8.029, 4.245], [0.0, 0.0, 4.245], [0.0, 4.015, 4.245], [0.0, 8.029, 4.245], [-6.01, 3.987, 5.674], [2.013, 4.029, 5.679], [1.985, 8.034, 5.668], [-2.023, 3.985, 5.651], [-1.994, 8.066, 5.681], [-1.97, 6.01, 7.005], [-6.012, 6.006, 7.049], [-2.121, 2.0, 7.1], [2.021, 6.047, 7.099], [-1.976, 10.051, 7.169], [-0.059, 1.982, 8.367], [-3.954, 6.059, 8.407], [-0.014, 5.967, 8.47], [-4.013, 10.135, 8.543], [-0.016, 10.036, 8.723], [-0.011, 3.912, 9.826], [-3.994, 8.065, 9.827], [-0.085, 0.148, 9.976], [-3.863, 4.194, 10.003], [-0.099, 7.851, 10.036], [-5.996, 7.488, 11.138], [-6.052, 4.949, 11.318], [2.009, 7.436, 11.384], [-1.799, 4.094, 11.456], [-2.191, 8.011, 11.451], [0.765, 8.105, 13.48], [3.295, 6.715, 13.539], [-1.977, 2.736, 13.51], [-0.754, 5.355, 13.541], [-2.029, 9.408, 13.503], [-3.262, 6.777, 13.525], [2.006, 4.028, 13.573], [-4.75, 4.122, 13.532], [-7.331, 5.371, 13.592], [-4.008, 2.071, 14.779], [1.302, 6.032, 14.967], [-4.017, 8.74, 14.968], [-0.011, 3.387, 14.968], [-2.703, 11.372, 15.023], [-1.273, 7.413, 15.016], [-2.703, 4.755, 15.038], [-1.318, 0.743, 15.056], [-5.336, 6.091, 15.075], [-2.034, 2.734, 16.515], [-1.986, 9.408, 16.507], [0.684, 8.1, 16.521], [-0.684, 5.393, 16.534], [1.999, 4.075, 16.543], [3.321, 6.741, 16.547], [-4.7, 4.041, 16.54], [-3.323, 6.762, 16.553], [0.685, 1.382, 16.565], [-1.344, 0.728, 18.067], [-6.696, 3.385, 18.048], [-4.016, 2.057, 18.015], [1.332, 6.074, 18.052], [-4.02, 8.755, 18.035], [-1.333, 7.416, 18.041], [-0.009, 3.398, 18.032], [-5.354, 6.079, 18.078], [-2.688, 4.734, 18.061], [-2.024, 2.731, 19.556], [0.667, 1.385, 19.554], [-4.688, 4.052, 19.561], [0.668, 8.089, 19.564], [3.332, 6.748, 19.559], [-2.001, 9.416, 19.545], [-0.674, 5.4, 19.55], [1.998, 4.073, 19.558], [-3.348, 6.75, 19.554], [-1.35, 0.724, 21.061], [-6.69, 3.387, 21.035], [-4.013, 2.057, 21.114], [1.327, 6.079, 21.098], [-4.029, 8.757, 21.043], [-1.338, 7.411, 21.017], [-0.01, 3.396, 21.037], [-5.357, 6.073, 21.062], [-2.687, 4.737, 21.066]]}}, {"contact_face": "(110)", "contact_strains_percent": [0.3, -5.5], "area_angstrom2": 96.7, "formula": "Al24As48Ga80Rh56", "electron_barrier_eV": 0.95, "hole_barrier_eV": 0.79, "interface_energy_J_per_m2": 0.62, "rough_electron_barriers_at_the_semiconductors_upper_and_lower_faces_from_the_field_in_its_middle_eV": [0.79, 1.1], "k_mesh": [4, 2, 1], "largest_force_eV_per_angstrom": 0.042, "relaxation_settled": true, "thickest_mixed_layer_angstrom": 0.0, "contact_atoms": 112, "contact_atoms_over_3.6_angstrom_from_the_semiconductors": 82, "structure_from_the_learned_potential": {"lattice_angstrom": [[8.029, 0.0, 0.0], [0.0, 12.044, 0.0], [-0.014, 5.003, 38.807]], "species": ["Ga", "Ga", "Ga", "Ga", "Ga", "Ga", "Ga", "Ga", "Rh", "Rh", "Rh", "Rh", "Rh", "Rh", "Rh", "Rh", "Rh", "Rh", "Rh", "Rh", "Ga", "Ga", "Ga", "Ga", "Ga", "Ga", "Rh", "Rh", "Rh", "Rh", "Ga", "Ga", "Al", "Al", "Al", "Al", "Al", "Al", "As", "As", "As", "As", "As", "As", "Ga", "Ga", "Ga", "Ga", "Ga", "Ga", "As", "As", "As", "As", "As", "As", "Al", "Al", "Al", "Al", "Al", "Al", "As", "As", "As", "As", "As", "As", "Ga", "Ga", "Ga", "Ga", "Ga", "Ga", "As", "As", "As", "As", "As", "As", "Al", "Al", "Al", "Al", "Al", "Al", "As", "As", "As", "As", "As", "As", "Ga", "Ga", "Ga", "Ga", "Ga", "Ga", "As", "As", "As", "As", "As", "As", "Al", "Al", "Al", "Al", "Al", "Al", "As", "As", "As", "As", "As", "As", "Ga", "Ga", "Ga", "Ga", "Ga", "Ga", "As", "As", "As", "As", "As", "As", "Ga", "Ga", "Ga", "Ga", "Rh", "Rh", "Rh", "Rh", "Rh", "Rh", "Rh", "Rh", "Ga", "Ga", "Ga", "Ga", "Rh", "Rh", "Rh", "Rh", "Rh", "Rh", "Rh", "Rh", "Ga", "Ga", "Ga", "Ga", "Ga", "Ga", "Ga", "Ga", "Rh", "Ga", "Rh", "Ga", "Rh", "Ga", "Rh", "Ga", "Rh", "Ga", "Rh", "Ga", "Rh", "Ga", "Rh", "Ga", "Rh", "Ga", "Rh", "Ga", "Rh", "Ga", "Rh", "Ga", "Rh", "Ga", "Rh", "Ga", "Rh", "Ga", "Rh", "Ga", "Rh", "Ga", "Rh", "Ga", "Rh", "Ga", "Rh", "Ga", "Rh", "Ga", "Rh", "Ga", "Rh", "Ga", "Rh", "Ga"], "cartesian_positions_angstrom": [[2.015, 12.047, -14.344], [6.03, 12.047, -14.344], [6.03, 3.022, -14.271], [2.015, 3.022, -14.271], [2.016, 9.029, -14.276], [6.03, 9.029, -14.276], [6.031, 6.027, -14.156], [2.016, 6.027, -14.156], [0.007, 10.534, -14.411], [4.021, 10.534, -14.411], [0.007, 1.516, -14.404], [4.022, 1.516, -14.404], [4.023, 7.521, -14.276], [0.008, 7.521, -14.276], [0.008, 4.53, -14.271], [4.023, 4.53, -14.271], [2.013, 10.563, -12.242], [6.028, 10.563, -12.242], [2.013, 1.49, -12.238], [6.027, 1.49, -12.238], [0.006, 9.084, -12.09], [4.021, 9.085, -12.09], [0.006, 2.972, -12.085], [4.02, 2.972, -12.085], [4.02, 6.029, -12.007], [0.005, 6.03, -12.007], [6.026, 7.579, -11.888], [2.011, 7.579, -11.888], [2.011, 4.478, -11.886], [6.026, 4.478, -11.886], [4.021, 12.05, -11.837], [0.006, 12.05, -11.837], [2.009, 9.489, -10.012], [6.024, 9.489, -10.012], [2.006, 2.564, -10.01], [6.021, 2.564, -10.01], [2.007, 6.027, -9.889], [6.021, 6.027, -9.889], [8.03, 9.926, -8.575], [4.015, 9.926, -8.575], [4.014, 2.123, -8.574], [8.029, 2.123, -8.574], [-0.0, 6.025, -8.429], [4.014, 6.025, -8.429], [8.03, 12.047, -7.22], [4.015, 12.047, -7.22], [4.017, 4.021, -7.037], [8.032, 4.021, -7.037], [0.003, 8.031, -7.036], [4.017, 8.031, -7.036], [6.023, 0.0, -5.744], [6.025, 4.014, -5.631], [6.025, 8.03, -5.631], [2.009, 0.0, -5.744], [2.01, 4.014, -5.631], [2.01, 8.03, -5.631], [6.022, 10.037, -4.256], [6.022, 2.007, -4.256], [6.022, 6.022, -4.256], [2.007, 10.037, -4.256], [2.007, 2.007, -4.256], [2.007, 6.022, -4.256], [0.0, 10.037, -2.844], [0.0, 2.007, -2.844], [0.0, 6.022, -2.844], [4.015, 10.037, -2.844], [4.015, 2.007, -2.844], [4.015, 6.022, -2.844], [0.0, 0.0, -1.422], [8.029, 4.015, -1.422], [8.029, 8.029, -1.422], [4.015, 12.044, -1.422], [4.015, 4.015, -1.422], [4.015, 8.029, -1.422], [6.022, 0.0, 0.0], [6.022, 4.015, 0.0], [6.022, 8.029, 0.0], [2.007, 0.0, 0.0], [2.007, 4.015, 0.0], [2.007, 8.029, 0.0], [6.022, 10.037, 1.411], [6.022, 2.007, 1.411], [6.022, 6.022, 1.411], [2.007, 10.037, 1.411], [2.007, 2.007, 1.411], [2.007, 6.022, 1.411], [0.0, 10.037, 2.822], [0.0, 2.007, 2.822], [0.0, 6.022, 2.822], [4.015, 10.037, 2.822], [4.015, 2.007, 2.822], [4.015, 6.022, 2.822], [0.0, 0.0, 4.245], [8.029, 4.015, 4.245], [8.029, 8.029, 4.245], [4.015, 12.044, 4.245], [4.015, 4.015, 4.245], [4.015, 8.029, 4.245], [6.023, -0.064, 5.651], [6.022, 4.072, 5.651], [6.022, 8.026, 5.726], [2.008, -0.064, 5.651], [2.007, 4.072, 5.651], [2.008, 8.026, 5.726], [6.023, 2.004, 6.909], [2.008, 2.004, 6.909], [6.02, 6.024, 7.171], [6.022, 10.027, 7.171], [2.005, 6.024, 7.171], [2.007, 10.027, 7.171], [8.03, 1.999, 8.249], [4.015, 1.999, 8.249], [8.026, 6.008, 8.642], [4.012, 6.008, 8.642], [4.014, 10.039, 8.643], [8.029, 10.039, 8.643], [4.013, 3.839, 9.832], [8.027, 3.839, 9.832], [4.015, 0.16, 9.836], [8.03, 0.16, 9.836], [4.012, 8.023, 10.127], [8.026, 8.023, 10.127], [2.008, 0.734, 11.184], [2.006, 3.261, 11.182], [6.023, 0.734, 11.184], [6.021, 3.261, 11.182], [2.004, 8.018, 11.569], [6.019, 8.018, 11.569], [4.009, 10.984, 13.507], [8.024, 10.984, 13.507], [8.023, 5.047, 13.499], [4.008, 5.047, 13.499], [2.002, 0.48, 13.624], [6.016, 0.48, 13.624], [2.0, 3.509, 13.62], [6.015, 3.509, 13.62], [1.999, 6.563, 13.649], [6.014, 6.563, 13.649], [2.0, 9.473, 13.657], [6.014, 9.473, 13.657], [4.008, 1.993, 13.666], [8.023, 1.993, 13.666], [4.008, 8.018, 13.694], [8.022, 8.018, 13.694], [8.024, 0.482, 15.869], [4.01, 0.482, 15.869], [8.024, 3.505, 15.857], [4.01, 3.505, 15.857], [4.01, 6.503, 15.895], [8.025, 6.503, 15.895], [8.024, 9.534, 15.91], [4.01, 9.534, 15.91], [6.018, 11.024, 15.77], [2.003, 11.024, 15.77], [6.018, 5.009, 15.758], [2.003, 5.009, 15.758], [2.003, 1.992, 15.789], [6.018, 1.992, 15.789], [2.003, 8.019, 15.827], [6.018, 8.019, 15.827], [2.002, 3.498, 17.989], [4.01, 1.991, 17.986], [6.017, 3.498, 17.989], [8.025, 1.991, 17.986], [2.002, 6.513, 18.014], [4.01, 5.002, 17.992], [6.017, 6.513, 18.014], [8.025, 5.002, 17.992], [2.002, 9.53, 18.041], [4.01, 8.022, 18.015], [6.017, 9.53, 18.041], [8.025, 8.022, 18.015], [2.002, 0.487, 18.015], [4.01, 11.033, 18.016], [6.017, 0.487, 18.015], [8.025, 11.033, 18.016], [8.024, 3.494, 20.138], [2.002, 1.987, 20.156], [4.009, 3.494, 20.138], [6.017, 1.987, 20.156], [8.024, 6.516, 20.152], [2.002, 5.004, 20.142], [4.009, 6.517, 20.152], [6.017, 5.004, 20.142], [8.024, 9.531, 20.199], [2.002, 8.027, 20.174], [4.009, 9.531, 20.199], [6.017, 8.027, 20.174], [8.024, 0.487, 20.184], [2.002, 11.032, 20.194], [4.009, 0.487, 20.184], [6.017, 11.032, 20.194], [6.016, 3.495, 22.269], [8.024, 1.988, 22.336], [2.001, 3.495, 22.269], [4.009, 1.988, 22.336], [6.016, 6.518, 22.278], [8.024, 5.006, 22.306], [2.001, 6.518, 22.278], [4.009, 5.006, 22.306], [6.016, 9.533, 22.367], [8.024, 8.026, 22.346], [2.001, 9.533, 22.367], [4.009, 8.026, 22.346], [6.016, 0.485, 22.358], [8.024, 11.031, 22.382], [2.001, 0.485, 22.358], [4.009, 11.031, 22.382]]}, "structure_relaxed_in_r2scan": {"lattice_angstrom": [[8.029, 0.0, 0.0], [0.0, 12.044, 0.0], [-0.01, 5.005, 38.834]], "species": ["Ga", "Ga", "Ga", "Ga", "Ga", "Ga", "Ga", "Ga", "Rh", "Rh", "Rh", "Rh", "Rh", "Rh", "Rh", "Rh", "Rh", "Rh", "Rh", "Rh", "Ga", "Ga", "Ga", "Ga", "Ga", "Ga", "Rh", "Rh", "Rh", "Rh", "Ga", "Ga", "Al", "Al", "Al", "Al", "Al", "Al", "As", "As", "As", "As", "As", "As", "Ga", "Ga", "Ga", "Ga", "Ga", "Ga", "As", "As", "As", "As", "As", "As", "Al", "Al", "Al", "Al", "Al", "Al", "As", "As", "As", "As", "As", "As", "Ga", "Ga", "Ga", "Ga", "Ga", "Ga", "As", "As", "As", "As", "As", "As", "Al", "Al", "Al", "Al", "Al", "Al", "As", "As", "As", "As", "As", "As", "Ga", "Ga", "Ga", "Ga", "Ga", "Ga", "As", "As", "As", "As", "As", "As", "Al", "Al", "Al", "Al", "Al", "Al", "As", "As", "As", "As", "As", "As", "Ga", "Ga", "Ga", "Ga", "Ga", "Ga", "As", "As", "As", "As", "As", "As", "Ga", "Ga", "Ga", "Ga", "Rh", "Rh", "Rh", "Rh", "Rh", "Rh", "Rh", "Rh", "Ga", "Ga", "Ga", "Ga", "Rh", "Rh", "Rh", "Rh", "Rh", "Rh", "Rh", "Rh", "Ga", "Ga", "Ga", "Ga", "Ga", "Ga", "Ga", "Ga", "Rh", "Ga", "Rh", "Ga", "Rh", "Ga", "Rh", "Ga", "Rh", "Ga", "Rh", "Ga", "Rh", "Ga", "Rh", "Ga", "Rh", "Ga", "Rh", "Ga", "Rh", "Ga", "Rh", "Ga", "Rh", "Ga", "Rh", "Ga", "Rh", "Ga", "Rh", "Ga", "Rh", "Ga", "Rh", "Ga", "Rh", "Ga", "Rh", "Ga", "Rh", "Ga", "Rh", "Ga", "Rh", "Ga", "Rh", "Ga"], "cartesian_positions_angstrom": [[2.013, 12.046, -14.302], [6.027, 12.046, -14.302], [6.027, 3.015, -14.263], [2.012, 3.015, -14.263], [2.013, 9.036, -14.265], [6.027, 9.036, -14.265], [6.027, 6.025, -14.16], [2.012, 6.025, -14.16], [0.005, 10.533, -14.423], [4.02, 10.533, -14.423], [0.005, 1.514, -14.417], [4.02, 1.514, -14.417], [4.02, 7.524, -14.275], [0.005, 7.524, -14.275], [0.005, 4.527, -14.275], [4.02, 4.527, -14.275], [2.012, 10.546, -12.22], [6.026, 10.546, -12.22], [2.012, 1.506, -12.218], [6.026, 1.506, -12.218], [0.004, 9.067, -12.082], [4.019, 9.067, -12.082], [0.004, 2.987, -12.08], [4.019, 2.987, -12.08], [4.019, 6.027, -12.002], [0.004, 6.027, -12.002], [6.026, 7.558, -11.925], [2.012, 7.558, -11.925], [2.012, 4.496, -11.925], [6.026, 4.496, -11.925], [4.019, 12.047, -11.825], [0.004, 12.048, -11.825], [2.01, 9.518, -10.008], [6.025, 9.518, -10.008], [2.01, 2.536, -10.007], [6.025, 2.536, -10.007], [2.01, 6.025, -9.905], [6.025, 6.025, -9.905], [8.032, 9.935, -8.57], [4.017, 9.935, -8.57], [4.017, 2.114, -8.571], [8.031, 2.114, -8.571], [0.002, 6.025, -8.444], [4.017, 6.025, -8.444], [8.031, 12.047, -7.204], [4.016, 12.047, -7.204], [4.016, 4.018, -7.041], [8.031, 4.018, -7.041], [0.002, 8.031, -7.041], [4.016, 8.031, -7.04], [6.023, 0.0, -5.737], [6.023, 4.016, -5.638], [6.023, 8.029, -5.637], [2.009, 0.0, -5.738], [2.009, 4.016, -5.638], [2.009, 8.029, -5.637], [6.022, 10.037, -4.256], [6.022, 2.007, -4.256], [6.022, 6.022, -4.256], [2.007, 10.037, -4.256], [2.007, 2.007, -4.256], [2.007, 6.022, -4.256], [0.0, 10.037, -2.844], [0.0, 2.007, -2.844], [0.0, 6.022, -2.844], [4.015, 10.037, -2.844], [4.015, 2.007, -2.844], [4.015, 6.022, -2.844], [0.0, 0.0, -1.422], [8.029, 4.015, -1.422], [8.029, 8.029, -1.422], [4.015, 12.044, -1.422], [4.015, 4.015, -1.422], [4.015, 8.029, -1.422], [6.022, 0.0, 0.0], [6.022, 4.015, 0.0], [6.022, 8.029, 0.0], [2.007, 0.0, 0.0], [2.007, 4.015, 0.0], [2.007, 8.029, 0.0], [6.022, 10.037, 1.411], [6.022, 2.007, 1.411], [6.022, 6.022, 1.411], [2.007, 10.037, 1.411], [2.007, 2.007, 1.411], [2.007, 6.022, 1.411], [0.0, 10.037, 2.822], [0.0, 2.007, 2.822], [0.0, 6.022, 2.822], [4.015, 10.037, 2.822], [4.015, 2.007, 2.822], [4.015, 6.022, 2.822], [0.0, 0.0, 4.245], [8.029, 4.015, 4.245], [8.029, 8.029, 4.245], [4.015, 12.044, 4.245], [4.015, 4.015, 4.245], [4.015, 8.029, 4.245], [6.022, -0.065, 5.646], [6.022, 4.075, 5.647], [6.022, 8.026, 5.719], [2.007, -0.065, 5.646], [2.007, 4.075, 5.647], [2.007, 8.026, 5.719], [6.021, 2.004, 6.911], [2.007, 2.005, 6.911], [6.021, 6.025, 7.169], [6.021, 10.027, 7.168], [2.006, 6.025, 7.169], [2.007, 10.027, 7.168], [8.028, 2.002, 8.25], [4.014, 2.002, 8.25], [8.028, 6.01, 8.635], [4.013, 6.01, 8.635], [4.014, 10.037, 8.633], [8.029, 10.037, 8.633], [4.013, 3.847, 9.83], [8.028, 3.847, 9.831], [4.013, 0.154, 9.83], [8.028, 0.154, 9.83], [4.012, 8.025, 10.12], [8.027, 8.025, 10.12], [2.006, 0.746, 11.172], [2.006, 3.248, 11.171], [6.02, 0.747, 11.172], [6.02, 3.248, 11.171], [2.004, 8.025, 11.57], [6.019, 8.025, 11.57], [4.01, 10.994, 13.505], [8.025, 10.994, 13.505], [8.025, 5.044, 13.499], [4.01, 5.044, 13.499], [2.003, 0.491, 13.619], [6.018, 0.491, 13.619], [2.003, 3.5, 13.616], [6.018, 3.5, 13.616], [2.003, 6.576, 13.653], [6.018, 6.576, 13.653], [2.003, 9.464, 13.659], [6.018, 9.464, 13.659], [4.01, 1.996, 13.654], [8.025, 1.996, 13.654], [4.01, 8.019, 13.716], [8.025, 8.019, 13.716], [8.025, 0.481, 15.863], [4.011, 0.481, 15.863], [8.025, 3.51, 15.85], [4.01, 3.51, 15.85], [4.01, 6.505, 15.893], [8.025, 6.505, 15.893], [8.025, 9.536, 15.907], [4.01, 9.536, 15.907], [6.018, 11.027, 15.754], [2.003, 11.027, 15.754], [6.018, 5.012, 15.742], [2.003, 5.012, 15.742], [2.003, 1.994, 15.782], [6.018, 1.994, 15.782], [2.003, 8.021, 15.826], [6.018, 8.021, 15.826], [2.003, 3.501, 17.987], [4.01, 1.993, 17.982], [6.018, 3.501, 17.987], [8.025, 1.993, 17.982], [2.003, 6.513, 18.021], [4.01, 5.004, 17.99], [6.017, 6.513, 18.021], [8.025, 5.004, 17.99], [2.003, 9.528, 18.052], [4.01, 8.022, 18.015], [6.018, 9.528, 18.052], [8.025, 8.022, 18.015], [2.003, 0.488, 18.022], [4.01, 11.034, 18.017], [6.018, 0.488, 18.022], [8.025, 11.034, 18.017], [8.025, 3.497, 20.133], [2.003, 1.99, 20.167], [4.01, 3.497, 20.133], [6.017, 1.99, 20.167], [8.025, 6.515, 20.155], [2.002, 5.004, 20.158], [4.01, 6.515, 20.155], [6.017, 5.004, 20.158], [8.025, 9.527, 20.214], [2.002, 8.023, 20.186], [4.01, 9.527, 20.214], [6.017, 8.023, 20.186], [8.025, 0.487, 20.2], [2.003, 11.032, 20.209], [4.01, 0.487, 20.2], [6.017, 11.032, 20.209], [6.017, 3.495, 22.27], [8.024, 1.992, 22.359], [2.002, 3.495, 22.27], [4.01, 1.992, 22.359], [6.017, 6.515, 22.281], [8.024, 5.005, 22.332], [2.002, 6.515, 22.281], [4.01, 5.005, 22.332], [6.017, 9.528, 22.376], [8.024, 8.021, 22.369], [2.002, 9.528, 22.376], [4.01, 8.021, 22.369], [6.017, 0.486, 22.375], [8.024, 11.03, 22.411], [2.002, 0.486, 22.375], [4.01, 11.03, 22.411]]}}, {"contact_face": "(110)", "contact_strains_percent": [0.3, -5.5], "area_angstrom2": 48.4, "formula": "Al15As24Ga40Rh30", "electron_barrier_eV": 1.01, "hole_barrier_eV": 0.72, "interface_energy_J_per_m2": 0.89, "k_mesh": [6, 4, 1], "largest_force_eV_per_angstrom": 0.06, "relaxation_settled": true, "thickest_mixed_layer_angstrom": 0.1, "contact_atoms": 58, "contact_atoms_over_3.6_angstrom_from_the_semiconductors": 40, "structure_from_the_learned_potential": {"lattice_angstrom": [[4.015, 4.015, 0.0], [-8.029, 4.015, 0.0], [3.32, -0.689, 40.199]], "species": ["Ga", "Ga", "Ga", "Ga", "Rh", "Rh", "Rh", "Rh", "Rh", "Rh", "Ga", "Rh", "Ga", "Rh", "Ga", "Ga", "Al", "Al", "Rh", "Rh", "Al", "As", "As", "As", "Ga", "Ga", "Ga", "As", "As", "As", "Al", "Al", "Al", "As", "As", "As", "Ga", "Ga", "Ga", "As", "As", "As", "Al", "Al", "Al", "As", "As", "As", "Ga", "Ga", "Ga", "As", "As", "As", "Al", "Al", "Al", "As", "As", "As", "Ga", "Ga", "Ga", "As", "As", "As", "Al", "Al", "Al", "Rh", "Ga", "Ga", "Rh", "Ga", "Ga", "Rh", "Rh", "Rh", "Rh", "Rh", "Rh", "Ga", "Ga", "Ga", "Ga", "Rh", "Ga", "Rh", "Ga", "Rh", "Ga", "Rh", "Ga", "Rh", "Ga", "Rh", "Ga", "Rh", "Ga", "Rh", "Ga", "Rh", "Ga", "Rh", "Ga", "Rh", "Ga", "Rh", "Ga"], "cartesian_positions_angstrom": [[-0.284, 1.666, -14.451], [1.71, 3.665, -14.425], [-5.316, 2.665, -14.339], [-3.307, 4.668, -14.332], [-0.788, 4.182, -14.402], [-3.794, 7.167, -14.395], [-2.84, 2.2, -14.396], [-5.792, 5.142, -14.397], [-1.28, 0.644, -12.39], [0.728, 2.674, -12.329], [-1.709, 3.187, -12.222], [-2.274, 5.651, -12.161], [-4.759, 6.194, -12.155], [-4.325, 3.637, -12.109], [-6.887, 4.177, -12.087], [0.215, 5.174, -12.011], [1.79, 3.707, -10.217], [-3.227, 4.451, -10.101], [-2.254, 2.092, -10.119], [-5.9, 5.34, -10.114], [-1.84, 6.82, -9.91], [-0.068, 1.973, -8.826], [-4.116, 6.019, -8.45], [-4.004, 2.075, -8.435], [0.014, 3.947, -7.184], [-0.006, 0.139, -7.13], [-3.99, 4.03, -6.951], [-6.058, 4.021, -5.656], [2.0, 4.011, -5.703], [-1.938, 4.01, -5.649], [-2.007, 6.022, -4.256], [2.007, 2.007, -4.256], [-2.007, 2.007, -4.256], [0.0, 6.022, -2.844], [-4.015, 6.022, -2.844], [0.0, 2.007, -2.844], [-4.015, 4.015, -1.422], [0.0, 0.0, -1.422], [0.0, 4.015, -1.422], [-6.022, 4.015, 0.0], [2.007, 4.015, 0.0], [-2.007, 4.015, 0.0], [-2.007, 6.022, 1.411], [2.007, 2.007, 1.411], [-2.007, 2.007, 1.411], [0.0, 6.022, 2.822], [-4.015, 6.022, 2.822], [0.0, 2.007, 2.822], [-4.015, 4.015, 4.245], [0.0, 0.0, 4.245], [0.0, 4.015, 4.245], [-6.022, 4.012, 5.677], [2.013, 4.008, 5.67], [-2.012, 4.016, 5.67], [-2.009, 2.005, 7.07], [2.001, 2.005, 7.087], [-2.005, 6.02, 7.086], [-4.017, 6.018, 8.49], [0.015, 5.96, 8.501], [-0.019, 2.06, 8.502], [-3.942, 3.964, 9.859], [-0.074, 0.042, 9.862], [0.002, 4.01, 10.033], [-6.022, 4.003, 11.193], [-2.05, 4.038, 11.448], [2.05, 3.971, 11.453], [-2.564, 6.199, 12.701], [-5.48, 5.82, 12.713], [-2.018, 2.0, 12.923], [-4.012, 6.018, 14.671], [-0.488, 0.492, 14.873], [-3.537, 3.519, 14.876], [-6.027, 4.022, 14.799], [-1.435, 5.476, 14.972], [1.425, 2.554, 14.975], [-1.03, 2.973, 15.043], [1.014, 5.05, 15.045], [2.533, 3.483, 17.144], [-2.55, 4.545, 17.143], [-4.544, 2.531, 17.197], [0.512, 1.483, 17.198], [-3.013, 7.03, 16.998], [-5.032, 5.013, 17.0], [-2.015, 2.007, 17.149], [-0.009, 4.014, 17.158], [1.0, 5.012, 19.322], [1.506, 2.505, 19.304], [-6.029, 4.012, 19.297], [-1.518, 5.518, 19.305], [-1.014, 3.012, 19.323], [-0.507, 0.492, 19.31], [-4.022, 6.019, 19.275], [-3.52, 3.516, 19.311], [-4.518, 2.499, 21.483], [-0.001, 4.007, 21.482], [0.502, 1.496, 21.478], [-3.014, 7.017, 21.438], [-2.512, 4.509, 21.477], [-2.01, 1.998, 21.484], [2.503, 3.507, 21.475], [-5.019, 5.01, 21.442], [-6.019, 3.999, 23.614], [-1.499, 5.5, 23.66], [-0.998, 2.995, 23.63], [-0.495, 0.491, 23.646], [-4.008, 6.008, 23.603], [-3.504, 3.493, 23.654], [1.011, 4.998, 23.657], [1.51, 2.494, 23.658]]}, "structure_relaxed_in_r2scan": {"lattice_angstrom": [[4.015, 4.015, 0.0], [-8.029, 4.015, 0.0], [3.316, -0.664, 40.208]], "species": ["Ga", "Ga", "Ga", "Ga", "Rh", "Rh", "Rh", "Rh", "Rh", "Rh", "Ga", "Rh", "Ga", "Rh", "Ga", "Ga", "Al", "Al", "Rh", "Rh", "Al", "As", "As", "As", "Ga", "Ga", "Ga", "As", "As", "As", "Al", "Al", "Al", "As", "As", "As", "Ga", "Ga", "Ga", "As", "As", "As", "Al", "Al", "Al", "As", "As", "As", "Ga", "Ga", "Ga", "As", "As", "As", "Al", "Al", "Al", "As", "As", "As", "Ga", "Ga", "Ga", "As", "As", "As", "Al", "Al", "Al", "Rh", "Ga", "Ga", "Rh", "Ga", "Ga", "Rh", "Rh", "Rh", "Rh", "Rh", "Rh", "Ga", "Ga", "Ga", "Ga", "Rh", "Ga", "Rh", "Ga", "Rh", "Ga", "Rh", "Ga", "Rh", "Ga", "Rh", "Ga", "Rh", "Ga", "Rh", "Ga", "Rh", "Ga", "Rh", "Ga", "Rh", "Ga", "Rh", "Ga"], "cartesian_positions_angstrom": [[-0.296, 1.661, -14.436], [1.69, 3.654, -14.411], [-5.333, 2.658, -14.343], [-3.322, 4.659, -14.342], [-0.811, 4.18, -14.432], [-3.797, 7.154, -14.403], [-2.862, 2.19, -14.408], [-5.803, 5.138, -14.398], [-1.291, 0.628, -12.395], [0.691, 2.686, -12.319], [-1.746, 3.175, -12.254], [-2.281, 5.629, -12.174], [-4.775, 6.184, -12.165], [-4.342, 3.629, -12.148], [-6.903, 4.169, -12.069], [0.211, 5.173, -11.98], [1.809, 3.701, -10.226], [-3.277, 4.453, -10.133], [-2.22, 2.105, -10.098], [-5.884, 5.325, -10.113], [-1.825, 6.779, -9.929], [-0.057, 1.97, -8.808], [-4.086, 6.036, -8.446], [-4.007, 2.086, -8.424], [0.013, 3.938, -7.188], [0.004, 0.138, -7.116], [-3.983, 4.045, -6.952], [-6.052, 4.025, -5.655], [1.999, 4.013, -5.698], [-1.934, 4.012, -5.654], [-2.007, 6.022, -4.256], [2.007, 2.007, -4.256], [-2.007, 2.007, -4.256], [0.0, 6.022, -2.844], [-4.015, 6.022, -2.844], [0.0, 2.007, -2.844], [-4.015, 4.015, -1.422], [0.0, 0.0, -1.422], [0.0, 4.015, -1.422], [-6.022, 4.015, 0.0], [2.007, 4.015, 0.0], [-2.007, 4.015, 0.0], [-2.007, 6.022, 1.411], [2.007, 2.007, 1.411], [-2.007, 2.007, 1.411], [0.0, 6.022, 2.822], [-4.015, 6.022, 2.822], [0.0, 2.007, 2.822], [-4.015, 4.015, 4.245], [0.0, 0.0, 4.245], [0.0, 4.015, 4.245], [-6.022, 4.013, 5.67], [2.012, 4.009, 5.662], [-2.013, 4.016, 5.662], [-2.009, 2.005, 7.068], [2.001, 2.006, 7.086], [-2.005, 6.019, 7.086], [-4.016, 6.019, 8.484], [0.016, 5.957, 8.494], [-0.02, 2.064, 8.494], [-3.943, 3.964, 9.849], [-0.078, 0.042, 9.851], [-0.002, 4.01, 10.035], [-6.024, 4.009, 11.152], [-2.063, 4.056, 11.448], [2.057, 3.962, 11.451], [-2.528, 6.251, 12.732], [-5.513, 5.779, 12.738], [-2.015, 2.002, 12.917], [-4.016, 6.019, 14.7], [-0.488, 0.495, 14.862], [-3.542, 3.513, 14.862], [-6.03, 4.018, 14.855], [-1.428, 5.476, 14.957], [1.415, 2.55, 14.959], [-1.038, 2.981, 15.037], [1.023, 5.043, 15.038], [2.542, 3.478, 17.142], [-2.559, 4.547, 17.139], [-4.541, 2.52, 17.205], [0.512, 1.485, 17.204], [-3.005, 7.028, 17.011], [-5.039, 5.01, 17.011], [-2.015, 2.005, 17.121], [-0.007, 4.011, 17.136], [1.008, 5.007, 19.307], [1.506, 2.502, 19.293], [-6.026, 4.007, 19.337], [-1.518, 5.516, 19.297], [-1.022, 3.015, 19.301], [-0.505, 0.49, 19.302], [-4.02, 6.016, 19.3], [-3.521, 3.514, 19.302], [-4.516, 2.497, 21.487], [-0.004, 4.008, 21.461], [0.494, 1.502, 21.476], [-3.016, 7.018, 21.463], [-2.514, 4.512, 21.477], [-2.013, 2.0, 21.462], [2.502, 3.504, 21.474], [-5.022, 5.01, 21.466], [-6.028, 4.005, 23.642], [-1.509, 5.507, 23.665], [-1.007, 3.002, 23.616], [-0.505, 0.495, 23.64], [-4.013, 6.011, 23.622], [-3.514, 3.503, 23.658], [0.999, 5.011, 23.639], [1.5, 2.498, 23.66]]}}, {"contact_face": "(100)", "contact_strains_percent": [-5.5, -5.5], "area_angstrom2": 64.5, "formula": "Al21As36Ga48Rh41", "electron_barrier_eV": 0.72, "hole_barrier_eV": 1.02, "interface_energy_J_per_m2": 0.93, "rough_electron_barriers_at_the_semiconductors_upper_and_lower_faces_from_the_field_in_its_middle_eV": [0.81, 0.62], "k_mesh": [4, 4, 1], "largest_force_eV_per_angstrom": 0.047, "relaxation_settled": true, "thickest_mixed_layer_angstrom": 0.6, "contact_atoms": 73, "contact_atoms_over_3.6_angstrom_from_the_semiconductors": 47, "structure_from_the_learned_potential": {"lattice_angstrom": [[8.029, 0.0, 0.0], [0.0, 8.029, 0.0], [4.015, 1.994, 40.201]], "species": ["Rh", "Rh", "Rh", "Rh", "Rh", "Rh", "Rh", "Rh", "Ga", "Ga", "Ga", "Ga", "Ga", "Ga", "Ga", "Ga", "Rh", "Rh", "Rh", "Rh", "Rh", "Rh", "Rh", "Rh", "As", "As", "As", "As", "Al", "Al", "Al", "Al", "As", "As", "As", "As", "Ga", "Ga", "Ga", "Ga", "As", "As", "As", "As", "Al", "Al", "Al", "Al", "As", "As", "As", "As", "Ga", "Ga", "Ga", "Ga", "As", "As", "As", "As", "Al", "Al", "Al", "Al", "As", "As", "As", "As", "Ga", "Ga", "Ga", "Ga", "As", "As", "As", "As", "Al", "Al", "Al", "Al", "As", "As", "As", "As", "Ga", "Ga", "Ga", "Ga", "As", "As", "As", "As", "Rh", "Al", "Al", "Al", "Al", "Al", "Rh", "Rh", "Rh", "Rh", "Rh", "Rh", "Rh", "Rh", "Ga", "Ga", "Ga", "Ga", "Ga", "Ga", "Ga", "Ga", "Rh", "Rh", "Rh", "Rh", "Rh", "Rh", "Rh", "Rh", "Ga", "Ga", "Ga", "Ga", "Ga", "Ga", "Ga", "Ga", "Rh", "Rh", "Rh", "Rh", "Rh", "Rh", "Rh", "Rh", "Ga", "Ga", "Ga", "Ga", "Ga", "Ga", "Ga", "Ga"], "cartesian_positions_angstrom": [[-0.0, 8.027, -16.001], [4.015, 4.016, -16.0], [-0.0, 4.017, -15.999], [4.014, -0.001, -15.998], [2.008, 2.007, -15.987], [6.021, 2.007, -15.986], [6.021, 6.022, -15.99], [2.008, 6.022, -15.988], [6.022, 8.028, -14.426], [2.007, 0.001, -14.426], [6.022, 4.017, -14.426], [2.008, 4.015, -14.426], [0.001, 2.008, -14.294], [4.013, 2.009, -14.293], [-0.001, 6.023, -14.292], [4.016, 6.023, -14.292], [-0.0, 4.016, -12.757], [4.014, 8.031, -12.756], [-0.0, 8.031, -12.756], [4.014, 4.016, -12.755], [6.022, 2.01, -12.692], [2.007, 6.024, -12.688], [6.022, 6.024, -12.682], [2.007, 2.01, -12.684], [6.021, 8.035, -11.304], [2.006, 4.019, -11.304], [2.006, 8.031, -11.304], [6.022, 4.015, -11.304], [6.024, 6.025, -9.91], [2.01, 2.01, -9.909], [2.01, 6.025, -9.906], [6.025, 2.01, -9.906], [4.018, 6.027, -8.529], [8.031, 6.027, -8.529], [0.004, 2.012, -8.529], [4.016, 2.012, -8.529], [0.002, 4.019, -7.093], [4.017, 8.034, -7.093], [0.002, 8.034, -7.093], [4.016, 4.019, -7.093], [6.024, 0.0, -5.681], [6.024, 4.015, -5.681], [2.01, 0.0, -5.681], [2.01, 4.015, -5.681], [6.022, 6.022, -4.256], [6.022, 2.007, -4.256], [2.007, 6.022, -4.256], [2.007, 2.007, -4.256], [0.0, 6.022, -2.844], [0.0, 2.007, -2.844], [4.015, 6.022, -2.844], [4.015, 2.007, -2.844], [0.0, 0.0, -1.422], [0.0, 4.015, -1.422], [4.015, 0.0, -1.422], [4.015, 4.015, -1.422], [6.022, 0.0, 0.0], [6.022, 4.015, 0.0], [2.007, 0.0, 0.0], [2.007, 4.015, 0.0], [6.022, 6.022, 1.411], [6.022, 2.007, 1.411], [2.007, 6.022, 1.411], [2.007, 2.007, 1.411], [0.0, 6.022, 2.822], [0.0, 2.007, 2.822], [4.015, 6.022, 2.822], [4.015, 2.007, 2.822], [0.0, 0.0, 4.245], [0.0, 4.015, 4.245], [4.015, 0.0, 4.245], [4.015, 4.015, 4.245], [6.024, -0.004, 5.698], [6.038, 4.011, 5.658], [2.006, -0.004, 5.698], [1.992, 4.012, 5.658], [6.051, 2.032, 7.083], [1.972, 2.033, 7.083], [1.975, 5.99, 7.084], [6.053, 5.989, 7.085], [4.011, 2.146, 8.452], [4.014, 5.871, 8.454], [8.026, 2.046, 8.558], [8.029, 5.97, 8.559], [4.015, 8.024, 9.504], [8.028, 8.023, 9.9], [8.031, 4.008, 10.091], [4.015, 4.007, 10.134], [2.178, 8.009, 11.186], [5.849, 8.009, 11.19], [1.998, 3.998, 11.559], [6.031, 3.997, 11.558], [8.029, 8.016, 12.512], [1.892, 6.114, 12.907], [6.14, 6.112, 12.908], [6.142, 1.885, 12.908], [1.888, 1.883, 12.908], [4.015, 8.016, 13.025], [2.029, 3.998, 14.302], [6.001, 3.999, 14.303], [4.013, 1.958, 14.451], [4.013, 6.041, 14.451], [8.028, 6.048, 14.566], [8.028, 1.95, 14.571], [6.063, 8.013, 14.599], [1.965, 8.013, 14.601], [8.029, 4.0, 15.93], [4.014, 4.0, 15.942], [2.023, 5.955, 16.064], [6.004, 5.955, 16.064], [2.024, 2.043, 16.066], [6.003, 2.042, 16.065], [4.013, 8.014, 16.073], [-0.001, 8.014, 16.139], [6.022, 3.999, 17.67], [2.007, 3.999, 17.671], [4.014, 2.015, 17.691], [4.014, 5.984, 17.69], [-0.001, 5.984, 17.705], [8.029, 2.015, 17.707], [6.006, 8.014, 17.717], [2.022, 8.014, 17.718], [4.015, 8.015, 19.321], [2.01, 5.997, 19.316], [4.015, 4.0, 19.312], [2.01, 2.004, 19.317], [-0.0, 8.015, 19.305], [6.02, 5.997, 19.316], [-0.0, 4.001, 19.316], [6.019, 2.004, 19.316], [2.006, 8.015, 20.932], [-0.0, 6.006, 20.941], [2.008, 4.0, 20.961], [-0.0, 1.995, 20.941], [6.023, 8.015, 20.932], [4.014, 6.004, 20.949], [6.021, 4.0, 20.961], [4.014, 1.997, 20.95], [4.016, 8.016, 22.577], [2.006, 6.012, 22.569], [4.015, 4.002, 22.588], [2.006, 1.99, 22.569], [0.0, 8.016, 22.576], [6.024, 6.013, 22.569], [0.001, 4.002, 22.583], [6.024, 1.99, 22.569]]}, "structure_relaxed_in_r2scan": {"lattice_angstrom": [[8.029, 0.0, 0.0], [0.0, 8.029, 0.0], [4.016, 1.992, 40.177]], "species": ["Rh", "Rh", "Rh", "Rh", "Rh", "Rh", "Rh", "Rh", "Ga", "Ga", "Ga", "Ga", "Ga", "Ga", "Ga", "Ga", "Rh", "Rh", "Rh", "Rh", "Rh", "Rh", "Rh", "Rh", "As", "As", "As", "As", "Al", "Al", "Al", "Al", "As", "As", "As", "As", "Ga", "Ga", "Ga", "Ga", "As", "As", "As", "As", "Al", "Al", "Al", "Al", "As", "As", "As", "As", "Ga", "Ga", "Ga", "Ga", "As", "As", "As", "As", "Al", "Al", "Al", "Al", "As", "As", "As", "As", "Ga", "Ga", "Ga", "Ga", "As", "As", "As", "As", "Al", "Al", "Al", "Al", "As", "As", "As", "As", "Ga", "Ga", "Ga", "Ga", "As", "As", "As", "As", "Rh", "Al", "Al", "Al", "Al", "Al", "Rh", "Rh", "Rh", "Rh", "Rh", "Rh", "Rh", "Rh", "Ga", "Ga", "Ga", "Ga", "Ga", "Ga", "Ga", "Ga", "Rh", "Rh", "Rh", "Rh", "Rh", "Rh", "Rh", "Rh", "Ga", "Ga", "Ga", "Ga", "Ga", "Ga", "Ga", "Ga", "Rh", "Rh", "Rh", "Rh", "Rh", "Rh", "Rh", "Rh", "Ga", "Ga", "Ga", "Ga", "Ga", "Ga", "Ga", "Ga"], "cartesian_positions_angstrom": [[-0.001, 8.025, -16.006], [4.014, 4.018, -16.014], [-0.001, 4.02, -16.006], [4.014, -0.002, -16.014], [2.006, 2.008, -15.957], [6.022, 2.008, -15.956], [6.02, 6.023, -15.987], [2.007, 6.023, -15.986], [6.019, 8.018, -14.43], [2.009, -0.01, -14.43], [6.019, 4.027, -14.43], [2.009, 4.026, -14.43], [-0.0, 2.008, -14.301], [4.013, 2.008, -14.302], [-0.001, 6.023, -14.289], [4.014, 6.023, -14.291], [-0.001, 4.011, -12.766], [4.014, 8.035, -12.764], [-0.001, 8.035, -12.766], [4.014, 4.01, -12.764], [6.021, 2.008, -12.747], [2.006, 6.023, -12.715], [6.021, 6.023, -12.712], [2.007, 2.008, -12.744], [6.022, 8.04, -11.312], [2.006, 4.008, -11.312], [2.006, 8.038, -11.312], [6.022, 4.006, -11.312], [6.024, 6.023, -9.917], [2.008, 2.008, -9.904], [2.006, 6.023, -9.915], [6.022, 2.008, -9.901], [4.015, 6.024, -8.52], [8.029, 6.024, -8.518], [0.0, 2.009, -8.513], [4.014, 2.009, -8.512], [0.0, 4.017, -7.095], [4.015, 8.029, -7.095], [0.0, 8.03, -7.095], [4.015, 4.018, -7.095], [6.022, -0.0, -5.674], [6.022, 4.015, -5.674], [2.008, -0.0, -5.674], [2.008, 4.016, -5.674], [6.022, 6.022, -4.256], [6.022, 2.007, -4.256], [2.007, 6.022, -4.256], [2.007, 2.007, -4.256], [0.0, 6.022, -2.844], [0.0, 2.007, -2.844], [4.015, 6.022, -2.844], [4.015, 2.007, -2.844], [0.0, 0.0, -1.422], [0.0, 4.015, -1.422], [4.015, 0.0, -1.422], [4.015, 4.015, -1.422], [6.022, 0.0, 0.0], [6.022, 4.015, 0.0], [2.007, 0.0, 0.0], [2.007, 4.015, 0.0], [6.022, 6.022, 1.411], [6.022, 2.007, 1.411], [2.007, 6.022, 1.411], [2.007, 2.007, 1.411], [0.0, 6.022, 2.822], [0.0, 2.007, 2.822], [4.015, 6.022, 2.822], [4.015, 2.007, 2.822], [0.0, 0.0, 4.245], [0.0, 4.015, 4.245], [4.015, 0.0, 4.245], [4.015, 4.015, 4.245], [6.024, -0.003, 5.694], [6.038, 4.011, 5.647], [2.005, -0.003, 5.694], [1.991, 4.011, 5.647], [6.05, 2.032, 7.097], [1.978, 2.033, 7.097], [1.979, 5.989, 7.097], [6.05, 5.989, 7.097], [4.014, 2.157, 8.461], [4.014, 5.861, 8.462], [8.028, 2.052, 8.571], [8.029, 5.964, 8.57], [4.015, 8.024, 9.523], [8.029, 8.022, 9.908], [8.03, 4.008, 10.128], [4.015, 4.008, 10.166], [2.197, 8.018, 11.209], [5.833, 8.018, 11.209], [2.002, 4.002, 11.578], [6.028, 4.003, 11.578], [8.03, 8.017, 12.491], [1.9, 6.108, 12.935], [6.13, 6.108, 12.935], [6.129, 1.896, 12.935], [1.9, 1.895, 12.935], [4.015, 8.015, 13.047], [2.014, 4.001, 14.333], [6.015, 4.001, 14.333], [4.015, 1.973, 14.434], [4.015, 6.028, 14.433], [8.029, 6.06, 14.566], [8.029, 1.941, 14.567], [6.078, 8.015, 14.586], [1.95, 8.015, 14.586], [8.029, 4.0, 15.923], [4.014, 4.0, 15.945], [2.027, 5.973, 16.07], [6.002, 5.973, 16.07], [2.026, 2.028, 16.07], [6.002, 2.028, 16.07], [4.014, 8.015, 16.045], [-0.0, 8.015, 16.159], [6.025, 4.0, 17.627], [2.004, 4.0, 17.626], [4.014, 2.012, 17.705], [4.014, 5.988, 17.705], [-0.0, 5.984, 17.724], [8.029, 2.016, 17.724], [5.999, 8.015, 17.706], [2.03, 8.015, 17.707], [4.015, 8.015, 19.317], [2.01, 5.984, 19.306], [4.014, 4.0, 19.299], [2.01, 2.017, 19.307], [-0.0, 8.015, 19.297], [6.02, 5.984, 19.306], [0.0, 4.0, 19.306], [6.02, 2.016, 19.306], [2.007, 8.015, 20.91], [-0.0, 6.01, 20.935], [2.01, 4.0, 20.951], [-0.0, 1.991, 20.936], [6.022, 8.015, 20.911], [4.015, 6.005, 20.946], [6.019, 4.0, 20.949], [4.015, 1.996, 20.946], [4.015, 8.015, 22.56], [2.006, 6.004, 22.547], [4.015, 4.0, 22.575], [2.007, 1.996, 22.547], [0.0, 8.015, 22.557], [6.023, 6.004, 22.547], [-0.0, 4.0, 22.567], [6.023, 1.997, 22.547]]}}], "notes_on_the_results": {"notes": ["the chemical potentials given are in the middle of the range that the two crystals allow; the search could add or remove atoms at those, as if from a reservoir, and the interface energy includes what that gained; had the two crystals been their only source, with pure elements left over, the same cells would give about 1.6 J/m², or less if those elements reacted in turn"]}, "run_times": ["structure search with the learned potential PET-MAD, 6 runs (109 to 208 atoms): 507 to 910 s each on 16 vCPUs (AMD EPYC).", "r²SCAN relaxation in our DFT code, 3 runs (109 to 156 atoms): 154 to 256 s each on 16 vCPUs (AMD EPYC, Intel Xeon).", "r²SCAN single point in our DFT code (156 atoms): 255 s on 60 vCPUs (AMD EPYC).", "r²SCAN relaxation in our DFT code (208 atoms): 138 s on 60 vCPUs (AMD EPYC).", "r²SCAN single point in our DFT code (208 atoms): 137 s on 60 vCPUs (AMD EPYC).", "r²SCAN single point in our DFT code, 2 runs (109 to 146 atoms): 215 to 376 s each on 16 vCPUs (Intel Xeon)."]}